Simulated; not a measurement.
{"formula": "C7H12N2O2", "space_group": "P-1", "property": "band gap", "method": {"name": "HSE06, without phonons or spin–orbit coupling, but for the values that name the coupling", "program": "dft", "known_error": "In our tests on crystals of molecules or rare-gas atoms, HSE06's gap was 2 to 4.6 eV narrower than our G₀W₀'s and 3.8 narrower than one measured band gap, though 0.3 above one edge of absorption."}, "notes": ["HSE06's band edges were sought on its k-mesh, at points where the ground state's bands lie at or near their edges, and where its own levels pointed to a narrower gap. So a place that symmetry doesn't fix is usually taken from those bands, and is only rough.", "Coordinates of k are in the reciprocal axes of the conventional cell."], "structure": {"cell": {"a": 5.561, "b": 7.799, "c": 9.652, "alpha": 110.28, "beta": 90.86, "gamma": 110.21}, "sites": [["C", "2i", 0.003, 0.0604, 0.2585], ["C", "2i", 0.1399, 0.2964, 0.8677], ["C", "2i", 0.2336, 0.1322, 0.7802], ["C", "2i", 0.2335, 0.4907, 0.7002], ["C", "2i", 0.4497, 0.1352, 0.8825], ["C", "2i", 0.4904, 0.2778, 0.6045], ["C", "2i", 0.4974, 0.5169, 0.3108], ["H", "2i", 0.0501, 0.8169, 0.6746], ["H", "2i", 0.0413, 0.5245, 0.8888], ["H", "2i", 0.0621, 0.0815, 0.1567], ["H", "2i", 0.1067, 0.4054, 0.5923], ["H", "2i", 0.1643, 0.0595, 0.3239], ["H", "2i", 0.2498, 0.6428, 0.7298], ["H", "2i", 0.3345, -0.0042, 0.5769], ["H", "2i", 0.3827, 0.1225, 0.9852], ["H", "2i", 0.394, 0.4261, 0.3711], ["H", "2i", 0.3857, 0.4565, 0.1987], ["H", "2i", 0.3804, 0.729, 0.0899], ["H", "2i", 0.5075, 0.0117, 0.8244], ["O", "2i", 0.0731, 0.2942, 0.9899], ["O", "2i", 0.3863, 0.7568, 0.5013], ["N", "2i", 0.1143, 0.429, 0.817], ["N", "2i", 0.3244, 0.13, 0.6375]], "relaxed_in": "r²SCAN+rVV10", "starting_structure": "a measured one from the Crystallography Open Database"}, "values": {"band_gap_eV": 6.14, "gap_type": "indirect", "valence_top_at": "near k = (0.34, 0.07, −0.18)", "conduction_bottom_at": "zone-boundary point k = (0.5, −0.5, 0)", "least_direct_gap_eV": 6.27, "least_direct_gap_at": "zone-boundary point k = (0.5, −0.5, 0.5)", "band_gap_with_spin_orbit_eV": 6.14}, "ground_state": {"method": "r²SCAN+rVV10", "program": "dft", "energy_above_hull_meV_per_atom": 120, "band_gap_eV": 4.89, "magnetic_order": "none"}, "notes_on_the_results": {"notes": ["Spin–orbit coupling doesn't change the gap in r²SCAN on this structure, and so is taken not to change HSE06's."]}, "run_times": {"this_property": ["HSE06 single point with band energies (46 atoms, 18 k-points, bands at 8 k-points): 18 s on 16 vCPUs (Intel Xeon).", "r²SCAN single point, 2 runs (46 atoms): 4 s (24 k-points) and 7 s (120 k-points) on 16 vCPUs (AMD EPYC).", "r²SCAN single point with band energies, 3 runs (46 atoms, 24 k-points): from 7 s (bands at 115 k-points) to 9 s (bands at 45 k-points) on 16 vCPUs (AMD EPYC), summing to 24 s.", "r²SCAN+SOC single point with band energies (46 atoms, 24 k-points, with a search for the band edges over many further k-points): 15 s on 16 vCPUs (AMD EPYC).", "Together these used 18 vCPU-minutes.", "Of these, the runs added for a study of the band edges with spin–orbit coupling (methods run: r²SCAN, r²SCAN+SOC) used 13 vCPU-minutes.", "A calculation may also rest on runs that weren't added for it."]}}